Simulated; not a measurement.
{"formula": "YCuW2O8", "space_group": "P-1", "property": "point defect", "of": {"defect": "Pm on Y's site"}, "method": {"name": "DD-RSH-CAM supercell at one k-point, with the atoms held where r²SCAN left them after a search in PBEsol, and corrected for its size, with the 4f electrons of Pm held in the core, as many as Pm³⁺ has", "program": "VASP 6.6.1, with our DFT code for the band gap and the permittivities, and pydefect 0.10.1 for the correction", "known_error": "This sort of defect wasn't checked systematically, but donors' levels deeper than 0.1 eV were 0.4 eV from measured ones on average, and anion vacancies' 0.2 eV; any level at which the 4f shell of Pm gains or loses an electron is missing, and so is any charge that needs one."}, "notes": ["Charges from +2 to −2 were calculated, in a supercell of 72 atoms whose images lie 10.0 Å apart. There, at one mean-value k-point, away from Γ, VASP relaxed 17 defect structures with PBEsol, and then, with r²SCAN, the best at each charge that the defect held. A relaxation stops, often at its first step in the second functional, once it is predicted to gain under 4 meV more in the first or 8 meV in the second, and that gain is counted. One that runs out of steps may have up to 50 meV left. The size correction (after Kumagai and Oba) uses a static permittivity of 12 to 23 by axis.", "The 4f electrons of Pm are held in the core, so any band edge, level or trapping that they would bring is left out.", "An electron that might trap itself beside it wasn't sought. Only the nearest neighbours are listed, so longer bonds may be left out.", "The remaining notes are on the crystal's structure and ground state.", "A real form can lie above another if it is made at high pressure or temperature. DFT can also misrank two forms, as r²SCAN puts rutile above anatase, and hcp Co above bcc.", "r²SCAN binds monovalent Cu in oxides too weakly against divalent Cu and the metal, by about 0.1 eV for each Cu atom in our test against measurement. So it makes Cu₂O unstable against CuO and Cu, though the real one is stable.", "r²SCAN puts Cu's and Ag's filled d levels too high, so such a compound's gap is typically 0.8 to 1.5 eV too narrow, and can close."], "caution": "Some of these results are doubtful; see the notes after them.", "values": {"host_band_gap_eV": 3.47, "stable_charges": null, "transition_levels": [{"charges": "+1/0", "above_valence_band_eV": null, "below_conduction_band_eV": null}]}, "structure": {"cell": {"a": 4.999, "b": 6.013, "c": 6.038, "alpha": 109.62, "beta": 91.91, "gamma": 113.13}, "sites": [["Y", "1a", 0, 0, 0], ["Cu", "1f", 0.5, 0, 0.5], ["W", "2i", 0.2439, 0.4799, 0.6714], ["O", "2i", 0.007, 0.255, 0.7868], ["O", "2i", 0.0323, 0.6935, 0.6685], ["O", "2i", 0.457, 0.2958, 0.5242], ["O", "2i", 0.4906, 0.2662, 0.0717]], "relaxed_in": "r²SCAN", "starting_structure": "a calculated one from the Materials Project"}, "ground_state": {"method": "r²SCAN", "program": "our DFT code", "energy_above_hull_meV_per_atom": 21, "magnetic_order": "none"}, "notes_on_the_results": {"notes": ["VASP then ran DD-RSH-CAM on two of the defect's structures and on the perfect cell, with the atoms held. Those are the states that were stable in r²SCAN or might become so, and the hybrid hasn't tested any other charge. The valence-band top is the perfect cell's highest level, moved by r²SCAN's step from its k-point to the true top, and the gap of 3.5 eV is DD-RSH-CAM's by our DFT code. These values leave out spin–orbit coupling, which narrows the ground state's gap by 0.03 eV. DD-RSH-CAM's share of exact exchange falls from 100% at short range to 20% at long range, which is the inverse of the crystal's electronic permittivity, and is half way between at 0.4 Å. Where a band edge is made of d levels whose shell isn't full, DD-RSH-CAM's gap can be far too wide: by 1 to 3 eV in the monoxides from MnO to NiO (Liu et al., 2020, J. Phys.: Condens. Matter 32, 015502). In our tests it is 0.7 eV too wide in TiO₂, whose shell is empty, and in LiCoO₂, whose cobalt has no moment, it is 6.5 eV where HSE06 gives 4.2. In our tests DD-RSH-CAM gives Cu₂O its measured gap, but makes those of CuCl, CuBr and CuI 0.5 to 0.8 eV too wide.", "The study in r²SCAN has these doubts. A hole traps itself beside it by 0.35 eV, and in the perfect crystal by 0.26 eV, so the defect hardly binds it, and the energy and levels at a charge of +1 aren't counted. The hybrid ran only on its structures, so a level beside a charge of +1 isn't settled here either.", "As the Fermi level rises through the gap, the defect's charge seems to go from +1 to 0. (+1/0) isn't settled, and came out 2.32 eV above the valence-band top and 1.15 eV below the conduction-band bottom. No negative state was found to be stable in the gap.", "Counting from the valence-band top, the study from r²SCAN's energies, in HSE06's gap of 2.4 eV, has (+1/0) at 0.35 eV. That puts (+1/0) 2.01 eV below HSE06's conduction-band bottom. That study's energy at a charge of +1 isn't plain r²SCAN's, whose self-interaction tends to spread a carrier. The trapped hole's energy is taken from its orbital, as calculated in the same structure without that carrier. Not all of that study's levels are settled.", "At a charge of 0, it has 6 O at 2.32 to 2.43 Å, where Y had 6 O at 2.27 to 2.30 Å. At a charge of +1, with one unpaired electron and 89% of the atoms' spin on one Cu, it has 6 O at 2.31 to 2.44 Å, where Y had 6 O at 2.27 to 2.30 Å, and lies 0.3 Å off the site.", "At a charge of +1, DD-RSH-CAM leaves a force of 1.7 eV/Å, net of any in the perfect cell, on an atom, so that state might gain up to some tenths of an eV by relaxing. With self-interaction taken out, the study in r²SCAN traps a hole 0.35 eV from the valence-band top, at a charge of +1. Methods can differ by half an eV or more on such a carrier, even on one structure.", "The remaining notes are on the crystal's structure and ground state.", "Another structure of this formula, a measured one (COD 2002699) in space group P2/c, lies 6 meV per atom below the crystal."]}, "run_times": {"this_property": ["Our DFT code, r²SCAN DFPT permittivity and Born charges with their ground state (12 atoms, 120 k-points, further k-points of its own for the field's response): 34 s on 16 vCPUs (AMD EPYC).", "Our DFT code, RPA@r²SCAN dielectric matrix at one q-point with its ground state (12 atoms, 4 k-points, 644 empty bands, 150 eV screening cutoff): 13 s on 16 vCPUs (Intel Xeon).", "Our DFT code, DD-RSH-CAM single point (12 atoms, 120 k-points): 2.7 min on 16 vCPUs (Intel Xeon).", "Our DFT code, DD-RSH-CAM's screened stand-in single point with band energies (12 atoms, 120 k-points, bands at 4 k-points): 3.3 min on 16 vCPUs (Intel Xeon).", "Our DFT code, r²SCAN single point (12 atoms, 64 k-points): 11 s on 4 vCPUs (Intel Xeon).", "Our DFT code, HSE06 single point with band energies (12 atoms, 120 k-points, bands at 4 k-points): 2.4 min on 16 vCPUs (Intel Xeon).", "Our DFT code, r²SCAN single point with band energies (12 atoms, 150 k-points, bands at 4 k-points): 19 s on 4 vCPUs (Intel Xeon).", "Our DFT code, r²SCAN DFPT Γ-point phonons, permittivity and Born charges with their ground state (12 atoms, 120 k-points, further k-points of its own for the field's response): 53 s on 16 vCPUs (AMD EPYC).", "pydefect, finite-size charge corrections, 25 runs: 2 to 6 s each on 4 vCPUs, summing to 75 s.", "Its runs, timed or not, include those on the perfect crystal, and the semilocal search for the defect's structures."]}}